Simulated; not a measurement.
{"material": "P4₂/mnm RuO₂(101) on Pnma IrSi(011)", "family": "joints between two conductors", "design": {"substrate": "IrSi", "film": "RuO2", "fit": 1}, "method": "One abrupt interface between two stoichiometric slabs in vacuum, at 0 K, with the film strained to the substrate. Indices are on the axes of each space group's standard setting. Each crystal was relaxed beforehand in r²SCAN+rVV10 in VASP. The learned potential PET-MAD ranked its faces and endings, and with D3 chose the arrangement, and but for magnetic metals and some other magnets set the film's thinning and inner displacements and each slab's far face, which DFT holds as they are. r²SCAN+rVV10 in our DFT code (PAW, 480 eV, dipole correction) relaxed up to 6 Å on each side of the interface, and the same atoms of each slab alone, for up to three pairs of endings. The values are those of the pair with the highest work of separation less the cost of its two cuts, which is the potential's less what the bare slabs gain in DFT.", "check_against_measurements": {"summary": "The works were compared with published values for 30 pairs. The 6 pairs of solid elements, whose values rest on estimated surface energies, were 0.27 J/m² off (root mean square), but the 24 of a metal on a carbide, nitride or boride, mostly measured as liquid drops and then raised by 28% (the median by which the solid metals' calculated surface energies exceed their liquids' measured surface tensions), were 1.3 J/m² too high on average, and their differences hardly beat predicting none (1.15 against 1.26 J/m²). The work functions of 41 faces, nearly all of elements, were 0.31 eV off, and 0.11 eV too low on average. Works between other compounds, and the distance, are unchecked. About a fifth of the library was added after this comparison: most of its magnets, ordered alloys and semimetals, every crystal of over 24 atoms, and those with Pr, Nd or a noble gas.", "properties": {"work of separation": {"bar": "missed, with an error in a change of 1.18 J/m², against a bar of 0.45 and 1.44 for predicting no change", "least_change_taken_as_resolved": "1.45 J/m²"}, "contact potential": {"bar": "missed, with an error in a change of 0.41 eV, against a bar of 0.30 and 0.82 for predicting no change", "least_change_taken_as_resolved": "0.45 eV"}}}, "warnings": ["Nothing tests how far the two crystals would react in time, or whether this interface could be grown. Other faces, endings or oxygen contents can give very different values."], "substrate": {"formula": "IrSi", "space_group": "Pnma", "lattice_lengths_A": [5.529, 3.248, 6.244], "face": "(011)", "cells_in_the_ending": 1, "outer_planes_before_relaxing": "Si₂, Ir₄ at 0.9 Å, Si₂ at 1.8 Å, Si₂ at 2.9 Å", "on_the_relaxed_bare_face": "each element's outermost atom lies at a depth of 0.0 Å for Si and 0.6 Å for Ir", "bare_work_function_eV": 4.9}, "film": {"formula": "RuO2", "space_group": "P4_2/mnm", "lattice_lengths_A": [4.469, 4.469, 3.11], "face": "(101)", "cells_in_the_ending": 1, "outer_planes_before_relaxing": "O₂, Ru₂ at 0.8 Å, O₂ at 1.6 Å, O₂ at 2.6 Å", "on_the_relaxed_bare_face": "each element's outermost atom lies at a depth of 0.0 Å for O and 0.7 Å for Ru", "note": "The lattice lengths are the unstrained crystal's, and the bare levels the strained film's.", "bare_work_function_eV": 5.25}, "fit": "3 cells of RuO₂(101) on 2 of IrSi(011), with [10-1] along [100], in 77.8 Å² and 154 atoms; the film is strained by +5.0% and +1.6% in the plane and −2.6% along its normal", "values": {"work_of_separation_J_per_m2": 2.21, "shortest_distance_across_A": 1.64, "contact_potential_eV": 0.35}, "standard_errors": {}, "definitions": {"work_of_separation_J_per_m2": "The energy to part the interface into two relaxed slabs, with the film still strained.", "shortest_distance_across_A": "The shortest distance between an atom of the substrate and one of the film.", "contact_potential_eV": "The film's work function less the substrate's, on the bare faces that join."}, "search": ["the learned potential PET-MAD, with D3's dispersion, relaxed 32 placings, and has a work of separation of 2.30 J/m² for this one", "IrSi ends, before relaxing and in one cell of its face, in Si₂, Ir₄ at 0.9 Å, Si₂ at 1.8 Å, Si₂ at 2.9 Å", "RuO₂ ends, before relaxing and in one cell of its face, in O₂, Ru₂ at 0.8 Å, O₂ at 1.6 Å, O₂ at 2.6 Å"], "other_endings": [], "bonding": "shortest distance across 1.64 Å (O–Si, the film's atom first); contacts within 1.17 times their covalent radii and 0.7 Å of both atoms' shortest: O–Si 5.1 per nm² at 1.64–1.72 Å, O–Ir 3.9 per nm² at 2.17–2.39 Å, Ru–Si 1.3 per nm² at 2.32 Å, Ru–Ir 6.4 per nm² at 2.79–3.08 Å", "structure": {"cell_A": [[5.529, 0.0, 0.0], [0.0, 14.076, 0.0], [0.0, 0.0, 35.84]], "symbols": "Si Si Ir Ir Ir Ir Si Si Si Si Ir Ir Ir Ir Si Si Si Si Ir Ir Ir Ir Si Si Si Si Ir Ir Ir Ir Si Si Si Si Ir Ir Ir Ir Si Si Si Si Ir Ir Ir Ir Si Si Si Si Ir Ir Ir Ir Si Si Si Si Ir Ir Ir Ir Si Si O O Ru Ru O O O O Ru Ru O O O O Ru Ru O O O O Ru Ru O O O O Ru Ru O O O O Ru Ru O O O O Ru Ru O O O O Ru Ru O O O O Ru Ru O O O O Ru Ru O O O O Ru Ru O O O O Ru Ru O O O O Ru Ru O O O O Ru Ru O O O O Ru Ru O O", "substrate_atoms": 64, "positions_from_the_learned_potential_A": [[1.79, 1.01, 6.62], [0.97, 4.54, 6.62], [2.78, 3.06, 7.25], [5.51, 6.58, 7.25], [2.69, 6.02, 7.47], [0.07, 2.5, 7.46], [3.81, 1.03, 8.12], [4.48, 4.55, 8.13], [1.73, 2.49, 9.27], [1.03, 6.01, 9.27], [2.76, 4.5, 10.07], [0.0, 0.98, 10.07], [2.78, 0.5, 10.25], [5.51, 4.02, 10.26], [3.75, 2.51, 11.08], [4.54, 6.04, 11.08], [1.76, 3.96, 12.12], [1.05, 0.4, 12.12], [2.77, 6.0, 12.88], [0.01, 2.44, 12.86], [2.76, 2.0, 13.12], [0.02, 5.45, 13.18], [3.83, 4.0, 13.88], [4.57, 0.49, 13.87], [1.71, 5.42, 15.01], [0.96, 1.94, 15.0], [2.84, 0.47, 15.49], [0.02, 3.95, 15.93], [2.74, 3.31, 15.82], [0.09, 13.99, 15.96], [3.59, 5.4, 16.68], [4.44, 1.96, 16.69], [1.79, 8.05, 6.62], [0.97, 11.57, 6.62], [2.78, 10.1, 7.25], [5.51, 13.62, 7.25], [2.69, 13.06, 7.47], [0.07, 9.53, 7.46], [3.81, 8.07, 8.12], [4.48, 11.59, 8.13], [1.73, 9.53, 9.27], [1.03, 13.05, 9.27], [2.76, 11.54, 10.07], [0.0, 8.02, 10.07], [2.78, 7.54, 10.25], [5.51, 11.06, 10.26], [3.75, 9.55, 11.08], [4.54, 13.07, 11.08], [1.75, 10.98, 12.17], [1.01, 7.5, 12.15], [2.79, 12.99, 12.93], [5.52, 9.49, 12.98], [2.75, 9.04, 13.21], [0.02, 12.5, 13.22], [3.79, 11.0, 14.08], [4.44, 7.51, 13.95], [1.71, 12.43, 15.05], [1.03, 8.98, 15.09], [2.69, 7.38, 15.77], [5.39, 10.96, 15.94], [2.67, 10.62, 16.15], [5.42, 6.81, 15.93], [3.78, 12.63, 16.67], [4.91, 8.8, 16.96], [5.51, 6.88, 29.22], [2.75, 6.57, 29.22], [1.26, 5.69, 28.54], [4.02, 7.75, 28.54], [2.32, 8.86, 27.89], [5.09, 9.28, 27.89], [3.84, 6.99, 26.8], [1.07, 6.45, 26.81], [4.97, 5.52, 26.12], [2.2, 7.93, 26.12], [0.56, 8.78, 25.39], [3.33, 9.35, 25.39], [1.99, 7.01, 24.36], [4.77, 6.44, 24.37], [3.13, 5.55, 23.64], [0.37, 7.89, 23.64], [4.25, 8.77, 22.93], [1.51, 9.33, 22.94], [0.2, 7.02, 21.87], [2.96, 6.42, 21.87], [1.32, 5.53, 21.14], [4.07, 7.91, 21.16], [2.44, 8.79, 20.41], [5.17, 9.4, 20.53], [3.97, 7.09, 19.36], [1.22, 6.46, 19.38], [5.11, 5.65, 18.72], [2.27, 7.86, 18.66], [0.56, 8.82, 18.15], [3.51, 9.28, 17.84], [5.51, 11.57, 29.22], [2.75, 11.27, 29.22], [1.26, 10.38, 28.54], [4.02, 12.44, 28.54], [2.32, 13.55, 27.89], [5.09, 13.97, 27.89], [3.84, 11.68, 26.8], [1.07, 11.14, 26.81], [4.97, 10.21, 26.12], [2.2, 12.62, 26.12], [0.56, 13.47, 25.39], [3.33, 14.04, 25.39], [1.99, 11.7, 24.36], [4.77, 11.13, 24.37], [3.13, 10.24, 23.64], [0.37, 12.58, 23.64], [4.25, 13.48, 22.94], [1.49, 14.06, 22.89], [0.18, 11.7, 21.92], [2.95, 11.14, 21.91], [1.31, 10.21, 21.21], [4.06, 12.62, 21.19], [2.42, 13.48, 20.43], [5.18, 14.06, 20.49], [3.81, 11.69, 19.48], [1.07, 11.15, 19.54], [5.01, 10.39, 18.82], [2.14, 12.47, 18.77], [0.69, 13.43, 17.99], [3.49, 13.68, 17.94], [5.51, 2.18, 29.22], [2.75, 1.88, 29.22], [1.26, 1.0, 28.54], [4.02, 3.06, 28.54], [2.32, 4.17, 27.89], [5.09, 4.59, 27.89], [3.84, 2.3, 26.8], [1.07, 1.76, 26.81], [4.97, 0.83, 26.12], [2.2, 3.23, 26.12], [0.56, 4.09, 25.39], [3.33, 4.66, 25.39], [1.99, 2.31, 24.36], [4.77, 1.75, 24.37], [3.13, 0.85, 23.64], [0.37, 3.2, 23.64], [4.25, 4.08, 22.89], [1.5, 4.66, 22.91], [0.19, 2.33, 21.86], [2.96, 1.73, 21.86], [1.29, 0.87, 21.13], [4.07, 3.19, 21.1], [2.39, 4.03, 20.43], [5.2, 4.66, 20.44], [3.86, 2.3, 19.31], [1.13, 1.75, 19.27], [5.08, 0.79, 18.58], [2.17, 3.23, 18.63], [0.58, 4.16, 17.93], [3.28, 4.91, 18.21]], "relaxed_positions_A": [[1.79, 1.01, 6.62], [0.97, 4.54, 6.62], [2.78, 3.06, 7.25], [5.51, 6.58, 7.25], [2.69, 6.02, 7.47], [0.07, 2.5, 7.46], [3.81, 1.03, 8.12], [4.48, 4.55, 8.13], [1.73, 2.49, 9.27], [1.03, 6.01, 9.27], [2.76, 4.5, 10.07], [0.0, 0.98, 10.07], [2.78, 0.5, 10.25], [5.51, 4.02, 10.26], [3.75, 2.51, 11.08], [4.54, 6.04, 11.08], [1.75, 3.91, 12.11], [1.02, 0.39, 12.11], [2.79, 5.95, 12.86], [-0.02, 2.43, 12.89], [2.74, 1.95, 13.14], [0.04, 5.44, 13.18], [3.83, 3.98, 13.89], [4.56, 0.45, 13.88], [1.72, 5.42, 15.01], [0.94, 1.9, 15.03], [2.84, 0.45, 15.53], [-0.02, 3.95, 15.87], [2.7, 3.29, 15.79], [0.07, 13.98, 15.99], [3.57, 5.41, 16.69], [4.44, 1.98, 16.68], [1.79, 8.05, 6.62], [0.97, 11.57, 6.62], [2.78, 10.1, 7.25], [5.51, 13.62, 7.25], [2.69, 13.06, 7.47], [0.07, 9.53, 7.46], [3.81, 8.07, 8.12], [4.48, 11.59, 8.13], [1.73, 9.53, 9.27], [1.03, 13.05, 9.27], [2.76, 11.54, 10.07], [0.0, 8.02, 10.07], [2.78, 7.54, 10.25], [5.51, 11.06, 10.26], [3.75, 9.55, 11.08], [4.54, 13.07, 11.08], [1.73, 10.95, 12.14], [1.01, 7.44, 12.14], [2.79, 12.99, 12.92], [5.5, 9.45, 12.91], [2.74, 8.98, 13.16], [0.02, 12.47, 13.2], [3.77, 10.96, 14.05], [4.43, 7.49, 13.94], [1.71, 12.4, 15.04], [0.99, 8.97, 15.04], [2.66, 7.39, 15.77], [5.37, 10.96, 15.91], [2.64, 10.6, 16.1], [5.42, 6.83, 15.9], [3.78, 12.59, 16.72], [4.92, 8.8, 16.97], [5.54, 6.89, 29.23], [2.77, 6.59, 29.23], [1.29, 5.7, 28.54], [4.05, 7.77, 28.54], [2.35, 8.87, 27.89], [5.11, 9.29, 27.9], [3.87, 7.0, 26.81], [1.1, 6.47, 26.81], [5.0, 5.53, 26.13], [2.23, 7.94, 26.13], [0.59, 8.8, 25.4], [3.36, 9.36, 25.4], [2.02, 7.02, 24.37], [4.8, 6.45, 24.37], [3.16, 5.56, 23.64], [0.39, 7.91, 23.65], [4.26, 8.79, 22.94], [1.52, 9.34, 22.95], [0.22, 7.02, 21.89], [2.98, 6.44, 21.87], [1.33, 5.55, 21.17], [4.09, 7.92, 21.16], [2.44, 8.79, 20.44], [5.18, 9.41, 20.54], [3.96, 7.07, 19.39], [1.19, 6.45, 19.4], [5.1, 5.64, 18.73], [2.26, 7.84, 18.7], [0.56, 8.82, 18.17], [3.51, 9.23, 17.86], [5.54, 11.58, 29.23], [2.77, 11.28, 29.23], [1.29, 10.39, 28.54], [4.05, 12.46, 28.54], [2.35, 13.56, 27.89], [5.11, 13.98, 27.9], [3.87, 11.7, 26.81], [1.1, 11.16, 26.81], [5.0, 10.23, 26.13], [2.23, 12.63, 26.13], [0.59, 13.49, 25.4], [3.36, 14.06, 25.4], [2.02, 11.71, 24.37], [4.8, 11.15, 24.37], [3.16, 10.25, 23.64], [0.39, 12.6, 23.65], [4.27, 13.5, 22.95], [1.5, 14.07, 22.91], [0.19, 11.72, 21.92], [2.98, 11.15, 21.91], [1.32, 10.24, 21.22], [4.07, 12.63, 21.19], [2.42, 13.5, 20.45], [5.17, 14.08, 20.49], [3.82, 11.69, 19.49], [1.06, 11.16, 19.54], [5.0, 10.39, 18.82], [2.14, 12.47, 18.78], [0.67, 13.43, 18.01], [3.44, 13.71, 17.93], [5.54, 2.2, 29.23], [2.77, 1.9, 29.23], [1.29, 1.01, 28.54], [4.05, 3.07, 28.54], [2.35, 4.18, 27.89], [5.11, 4.6, 27.9], [3.87, 2.31, 26.81], [1.1, 1.77, 26.81], [5.0, 0.84, 26.13], [2.23, 3.25, 26.13], [0.59, 4.11, 25.4], [3.36, 4.67, 25.4], [2.02, 2.33, 24.37], [4.8, 1.76, 24.37], [3.16, 0.87, 23.64], [0.39, 3.21, 23.65], [4.26, 4.1, 22.91], [1.51, 4.66, 22.93], [0.21, 2.34, 21.87], [2.97, 1.75, 21.87], [1.3, 0.88, 21.14], [4.07, 3.2, 21.12], [2.4, 4.05, 20.45], [5.2, 4.67, 20.45], [3.84, 2.32, 19.35], [1.12, 1.75, 19.3], [5.07, 0.8, 18.58], [2.16, 3.21, 18.66], [0.58, 4.17, 17.95], [3.28, 4.89, 18.21]], "largest_force_eV_per_A": 0.063}, "run_times": ["structure search with the learned potential PET-MAD and D3 (154 atoms): 322 s on 16 vCPUs (AMD EPYC).", "r²SCAN+rVV10 relaxation of a slab in our DFT code, 3 runs (64 to 154 atoms): 82 to 1,345 s each on 16 vCPUs (AMD EPYC, Intel Xeon).", "r²SCAN+rVV10 single point of a slab in our DFT code, 3 runs (64 to 154 atoms): 56 to 261 s each on 16 vCPUs (Intel Xeon)."]}